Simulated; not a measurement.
{"formula": "Rb3Se2S", "space_group": "P-62m", "property": "Bader charges", "method": {"name": "r²SCAN+rVV10, with Bader's analysis of the density", "program": "our DFT code", "known_error": "In our tests on over 100 crystals, our DFT code's and VASP's mean charges of an element differed by 0.01 e in the median, and by about 0.3 e at most, in perchlorates, where our DFT code's match a calculation with all the electrons."}, "notes": ["A Bader charge is not an oxidation state: in a salt it's usually smaller, and in an alloy it also counts how the atoms share the space.", "Our own script averages the atoms' charges, and gives any maximum of the density on a bond between two like atoms of a non-metal or metalloid to those atoms.", "The remaining notes are on the crystal's structure and ground state.", "The gap in r²SCAN+rVV10 is typically 20 to 30% too narrow, by our tests."], "structure": {"cell": {"a": 9.096, "c": 6.134}, "sites": [["Rb", "3f", 0.2992, 0, 0], ["Rb", "3g", 0.6527, 0, 0.5], ["Se", "4h", "1/3", "2/3", 0.1968], ["S", "2e", 0, 0, 0.3267]], "relaxed_in": "r²SCAN+rVV10", "starting_structure": "a calculated one from the Open Quantum Materials Database"}, "values": {"mean_charges_e": {"Rb": 0.79, "Se": -0.79, "S": -0.8}, "mean_basin_volumes_Å3": {"Rb": 30.1, "Se": 42.1, "S": 36.1}}, "ground_state": {"method": "r²SCAN+rVV10", "program": "our DFT code", "energy_above_hull_meV_per_atom": 8, "magnetic_order": "none"}, "notes_on_the_results": {"notes": ["The basins leave out 4% of the cell, where the density is under 0.001 electrons per bohr³."]}, "run_times": {"this_property": ["Our DFT code, r²SCAN+rVV10 single point with Bader charges (12 atoms, 96 k-points): 20 s on 4 vCPUs (AMD EPYC)."]}}